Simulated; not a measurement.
{"material": "amorphous Ta₆₅Ga₃₅ oxide", "family": "optical oxide films and glasses", "design": {"base": "Ta", "second": "Ga", "second_percent": 35, "third": null, "third_percent": 0, "fourth": null, "fourth_percent": 0}, "nominal_atomic_percent": {"Ga": 11.11, "O": 68.25, "Ta": 20.63}, "method": "One cell of this glass, which learned potentials quenched from the melt and DFT then relaxed. One cell's values scatter about the glass's. Springs kept the hot anions from pairing. So fast a quench leaves more disorder than a real glass has, and the composition may really crystallise or unmix. VASP then calculated the cells in r²SCAN+rVV10 at one k-point, without spin. A cell counts as relaxed if no force is over 0.15 eV/Å. A learned potential proposes how the ions follow a strain or a field, and directions in which it slides are pinned. That can leave one cell's modulus a fifth too high. The moduli are Voigt's averages, an upper bound. Neighbours are counted within 1.32 times the cation's usual distance to its three nearest anions, and their means are over the cations. The mean bond length averages each kind of bond's median. The formation energy is from the elements' crystals and molecules, whose runs had their own cutoff and k-meshes, with no correction. The electrons' responses are plain r²SCAN's. The spectrum is of independent electrons on a finer mesh, with the empty bands raised by HSE06's shift. Tauc's line is fitted where α is 30,000 to 200,000 per cm, and no gap is given where it ends well below the cells' lowest transitions. The index is at 633 nm, from ε∞ in a finite field, with that spectrum's dispersion.", "check_against_measurements": {"summary": "Against measurements on dense films and bulk glasses of oxides and oxynitrides, this method's mean error, and its root-mean-square error in a change, were: density 1% low and 5% (45 cases); Young's modulus 18% low and 21% (29 cases); index 1% high and 3% (34 cases); dielectric constant κ 3% low and 37% (76 cases); Tauc gap 13% low and 23% (31 cases, and 1 with no value). Over amorphous materials of all sorts, they were 1% high and 2% for 50 bond lengths, and 1% high and 13% for 53 coordination numbers. No formation energy or thermal conductivity was compared.", "properties": {"density": {"bar": "met", "least_change_taken_as_resolved": "12%"}, "Young's modulus": {"bar": "missed, with an error in a change of 21% (23% among films), against a bar of 11% and 64% for predicting no change", "least_change_taken_as_resolved": "26%"}, "refractive index": {"bar": "missed, with an error in a change of 4.1% among films, against a bar of 3.5% and 19% for predicting no change", "least_change_taken_as_resolved": "7%"}, "dielectric constant κ": {"bar": "missed, with an error in a change of 37% (45% among films), against a bar of 15% and 90% for predicting no change", "least_change_taken_as_resolved": "57%"}, "Tauc gap": {"bar": "missed, with an error in a change of 23%, against a bar of 9% and 39% for predicting no change", "least_change_taken_as_resolved": "26%"}, "mean bond length": {"bar": "missed, with an error in a change of 2.7% among films, against a bar of 2% and 22% for predicting no change", "least_change_taken_as_resolved": "4%"}, "mean coordination number": {"bar": "missed, with an error in a change of 13% (15% among films), against a bar of 10% and 69% for predicting no change", "least_change_taken_as_resolved": "17%"}}}, "atoms_in_the_cell": {"Ga": 12, "O": 68, "Ta": 20}, "density_g_per_cm3": 6.446, "youngs_modulus_gpa": 85.151, "mean_coordination": 5.031, "mean_bond_length_angstrom": 1.921, "formation_energy_ev_per_atom": -2.695, "static_dielectric_constant": 11.902, "refractive_index": 1.939, "tauc_gap_ev": 4.958, "bulk_modulus_gpa": 64.678, "shear_modulus_gpa": 33.247, "electronic_dielectric_constant": 3.634, "hse06_gap_between_levels_at_gamma_ev": 5.01, "failures": [], "structure_from_the_learned_potential": {"cubic_cell_side_angstrom": 11.309, "positions_angstrom": {"Ga": [[10.821, 3.083, 4.46], [6.336, 0.604, 6.825], [8.372, 2.068, 9.017], [3.549, 7.015, 3.696], [2.57, 3.05, 6.462], [2.137, 2.657, 3.412], [4.479, 4.331, 1.795], [2.932, 1.504, 9.402], [8.416, 10.124, 8.327], [5.267, 7.279, 0.825], [8.302, 3.818, 6.285], [10.438, 9.542, 3.256]], "O": [[6.466, 5.978, 0.408], [5.241, 2.033, 7.064], [4.5, 6.079, 2.441], [7.909, 1.933, 2.738], [4.246, 10.403, 1.401], [6.389, 4.02, 9.83], [3.813, 4.193, 7.101], [7.5, 0.823, 5.418], [3.578, 7.308, 0.165], [9.745, 3.926, 3.251], [10.722, 8.628, 10.095], [5.179, 1.56, 0.596], [11.143, 9.114, 1.635], [0.973, 4.393, 10.541], [1.79, 2.224, 8.044], [10.157, 10.017, 7.794], [5.509, 0.298, 3.535], [9.314, 10.955, 3.43], [4.236, 2.756, 9.39], [10.916, 7.628, 6.607], [0.834, 3.651, 5.9], [1.278, 4.251, 3.069], [10.115, 1.562, 8.593], [2.744, 10.658, 5.847], [3.444, 11.19, 8.769], [7.729, 1.588, 10.667], [3.985, 6.321, 5.303], [4.057, 8.097, 7.509], [6.008, 8.677, 10.999], [1.731, 7.047, 3.454], [8.845, 5.569, 6.8], [7.618, 0.447, 8.131], [8.681, 8.319, 1.014], [0.488, 1.743, 3.706], [8.052, 3.735, 0.889], [7.429, 3.148, 7.738], [3.471, 2.736, 2.196], [1.824, 6.049, 6.743], [6.992, 9.642, 3.944], [7.731, 5.999, 2.865], [2.489, 1.096, 11.159], [3.958, 8.828, 3.895], [7.153, 11.153, 1.45], [10.983, 4.175, 7.986], [9.369, 8.174, 3.915], [8.348, 10.097, 10.152], [11.145, 6.5, 8.703], [0.422, 0.829, 6.165], [6.145, 8.278, 2.227], [9.56, 6.018, 10.985], [2.841, 2.024, 5.01], [7.362, 3.928, 4.749], [1.669, 9.208, 8.024], [9.772, 2.737, 5.978], [7.73, 8.536, 7.637], [6.055, 3.502, 2.188], [9.176, 3.801, 9.804], [3.561, 4.581, 0.254], [5.724, 5.679, 7.518], [7.045, 7.147, 5.354], [10.775, 5.644, 4.924], [3.097, 5.977, 9.009], [5.28, 10.432, 6.831], [2.481, 0.443, 2.926], [7.715, 6.297, 9.164], [0.554, 10.014, 4.269], [0.921, 6.838, 0.012], [10.548, 6.435, 1.996]], "Ta": [[11.23, 2.222, 7.323], [7.68, 5.068, 10.691], [11.261, 8.616, 8.233], [6.982, 1.949, 0.977], [0.36, 5.848, 3.294], [7.429, 6.736, 7.365], [2.559, 5.917, 10.78], [5.15, 9.853, 2.972], [3.543, 0.904, 1.338], [7.472, 9.556, 0.315], [0.018, 5.764, 6.769], [10.714, 4.967, 9.829], [3.558, 9.972, 7.395], [7.877, 4.13, 2.965], [7.615, 7.723, 3.716], [10.604, 7.769, 0.484], [1.517, 0.181, 4.67], [7.593, 0.258, 3.694], [3.772, 6.276, 7.134], [5.39, 3.524, 8.178]]}}, "structure_relaxed_by_dft": {"cubic_cell_side_angstrom": 11.261, "positions_angstrom": {"Ga": [[10.791, 3.05, 4.47], [6.331, 0.643, 6.787], [8.368, 2.131, 9.009], [3.464, 7.022, 3.675], [2.598, 3.001, 6.431], [2.127, 2.634, 3.369], [4.479, 4.306, 1.806], [2.932, 1.481, 9.385], [8.384, 10.123, 8.294], [5.11, 7.235, 0.822], [8.264, 3.835, 6.255], [10.44, 9.465, 3.255]], "O": [[6.344, 5.943, 0.411], [5.18, 2.032, 7.001], [4.439, 6.067, 2.437], [7.924, 1.93, 2.716], [4.266, 10.336, 1.373], [6.381, 3.975, 9.785], [3.809, 4.19, 7.05], [7.534, 0.857, 5.405], [3.365, 7.253, 0.239], [9.772, 3.929, 3.215], [10.662, 8.628, 10.049], [5.163, 1.537, 0.557], [11.108, 9.028, 1.611], [1.044, 4.22, 10.434], [1.816, 2.181, 8.009], [10.136, 10.035, 7.765], [5.499, 0.336, 3.546], [9.313, 10.888, 3.412], [4.214, 2.756, 9.351], [10.892, 7.63, 6.549], [0.859, 3.643, 5.888], [1.337, 4.256, 3.002], [10.098, 1.572, 8.605], [2.761, 10.638, 5.877], [3.529, 11.121, 8.794], [7.765, 1.577, 10.65], [3.968, 6.321, 5.259], [4.131, 8.055, 7.514], [5.867, 8.596, 10.925], [1.642, 7.035, 3.459], [8.826, 5.567, 6.812], [7.588, 0.499, 8.128], [8.592, 8.287, 1.019], [0.492, 1.719, 3.674], [8.032, 3.742, 0.884], [7.387, 3.132, 7.691], [3.49, 2.695, 2.179], [1.829, 6.056, 6.743], [6.97, 9.612, 3.93], [7.707, 5.978, 2.814], [2.435, 1.077, 11.123], [3.888, 8.828, 3.906], [7.102, 11.101, 1.466], [11.004, 4.183, 8.009], [9.333, 8.109, 3.889], [8.2, 10.016, 10.117], [11.016, 6.508, 8.634], [0.414, 0.846, 6.134], [6.091, 8.268, 2.198], [9.434, 6.043, 10.948], [2.845, 1.99, 4.965], [7.34, 3.934, 4.71], [1.706, 9.172, 7.998], [9.742, 2.758, 5.992], [7.74, 8.537, 7.56], [6.054, 3.473, 2.197], [9.151, 3.869, 9.755], [3.609, 4.529, 0.233], [5.715, 5.638, 7.463], [7.0, 7.098, 5.318], [10.696, 5.588, 4.918], [3.148, 5.917, 8.988], [5.316, 10.388, 6.777], [2.493, 0.397, 2.912], [7.612, 6.334, 9.147], [0.592, 9.935, 4.282], [0.712, 6.575, 11.068], [10.496, 6.387, 1.948]], "Ta": [[11.207, 2.233, 7.329], [7.625, 5.089, 10.657], [11.231, 8.614, 8.18], [6.958, 1.942, 0.973], [0.315, 5.782, 3.273], [7.396, 6.738, 7.332], [2.512, 5.782, 10.709], [5.116, 9.839, 2.996], [3.532, 0.874, 1.319], [7.321, 9.481, 0.329], [0.017, 5.751, 6.748], [10.741, 5.007, 9.857], [3.611, 9.922, 7.399], [7.885, 4.116, 2.93], [7.566, 7.69, 3.681], [10.468, 7.731, 0.45], [1.539, 0.176, 4.675], [7.601, 0.26, 3.686], [3.771, 6.248, 7.089], [5.37, 3.518, 8.136]]}}, "run_times": ["melt and quench on the learned potential PET-MAD-S 1.6 (with VASP's single points, to correct its pressure), 6 runs (100 to 101 atoms): 7,829 to 10,458 s each on 4 vCPUs (AMD EPYC).", "r²SCAN+rVV10 relaxation in VASP, 6 runs (100 to 101 atoms): 872 to 2,068 s each on 16 vCPUs (AMD EPYC, Intel Xeon).", "r²SCAN response to a field in VASP, 4 runs (100 to 101 atoms): 1,751 to 4,038 s each on 16 vCPUs (AMD EPYC).", "r²SCAN+rVV10 force constants in VASP, 4 runs (100 to 101 atoms): 1,141 to 1,394 s each on 16 vCPUs (AMD EPYC, Intel Xeon).", "r²SCAN+rVV10 elastic constants in VASP, 6 runs (100 to 101 atoms): 1,912 to 2,675 s each on 16 vCPUs (AMD EPYC, Intel Xeon).", "HSE06 levels in VASP, 4 runs (100 to 101 atoms): 258 to 466 s each on 16 vCPUs (AMD EPYC, Intel Xeon).", "r²SCAN optical spectrum in VASP, 4 runs (100 to 101 atoms): 612 to 1,150 s each on 16 vCPUs (AMD EPYC, Intel Xeon).", "r²SCAN response to a field in VASP (again, by damped steps, as the Born charges had missed their sum rule) (101 atoms): 5,116 s on 16 vCPUs (AMD EPYC)."]}